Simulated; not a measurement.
{"formula": "Cs2TlTiCl6", "space_group": "P-1", "property": "relaxed structure and formation energy", "method": {"name": "r²SCAN+U+rVV10 (U = 1.4 eV on Ti)", "program": "our DFT code", "known_error": "On oxides and halides with a U in our tests, it missed measured formation enthalpies by 0.03 eV per atom and volumes by 2% on average. Its competing phases and elements may have used any of our builds. Put on one zero, their energies agreed within 0.13 meV per atom in nine of ten, but about one magnetic run in fifty ended in another state."}, "notes": ["A learned potential took the relaxation's first steps, and DFT finished it. No distortion of lower symmetry was looked for, except any that an order of spins or orbitals brings, so the crystal may be unstable against one.", "The values with spin–orbit coupling rest on a further run, with no atom moved and the spins started along c. All the others leave it out. In our tests on six compounds, our DFT code and VASP differed by 0.01 eV per atom on average in the coupling's effect on the formation energy.", "The hull is built from a list of measured and predicted phases of these elements, in the same method. Most of those were relaxed by a learned potential and then loosely by DFT, which in a few left the potential's cell as it was.", "The energies of the metals with a U, and of O₂, F₂ and Cl₂, each have a shift that is fitted to measured formation enthalpies.", "A label such as Cl1 counts that element's sites, in the structure's order.", "The formation energy is relative to bcc Cs, hcp Tl, Ti's fitted energy and Cl₂'s fitted energy.", "Our list of phases has no other structure of this formula, so none was compared.", "In our tests on five chlorides and bromides, the gap in r²SCAN with a U was up to 1.5 eV too narrow.", "r²SCAN+U+rVV10 can choose the wrong magnetic order, or give one to a crystal that really has none.", "A U can give moments to a compound with one d electron that really has none, as it does the metal SrVO₃, and VO₂, whose ions really pair.", "With a U, an order of the d orbitals can distort a crystal far more than it really does."], "caution": "Some of these results are doubtful; see the notes after them.", "structure": {"cell": {"a": 7.442, "b": 7.52, "c": 7.632, "alpha": 62.62, "beta": 62.09, "gamma": 61.87}, "sites": [["Cs", "2i", 0.2478, 0.2546, 0.2482], ["Tl", "1a", 0, 0, 0], ["Ti", "1h", 0.5, 0.5, 0.5], ["Cl", "2i", 0.2356, 0.7292, 0.3187], ["Cl", "2i", 0.2785, 0.6708, 0.7748], ["Cl", "2i", 0.3177, 0.2376, 0.6957]], "relaxed_in": "r²SCAN+U+rVV10 (U = 1.4 eV on Ti)", "before_relaxation": {"source": "a calculated one from the Alexandria database", "space_group": "Fm-3m", "cell": {"a": 11.052}, "sites": [["Cs", "8c", 0.25, 0.25, 0.25], ["Tl", "4a", 0, 0, 0], ["Ti", "4b", 0.5, 0.5, 0.5], ["Cl", "24e", 0.2792, 0, 0]]}}, "values": {"formation_energy_eV_per_atom": -1.963, "energy_above_hull_meV_per_atom": 13, "band_gap_eV": 1.69, "gap_is_direct": false, "least_direct_gap_eV": 1.75, "density_g_per_cm3": 3.83, "volume_Å3_per_atom": 31.67, "magnetic_order": "ferromagnetic", "kind_of_order_is_decided_in_this_method": false, "net_moment_μB_per_formula_unit": 1.0, "formation_energy_with_spin_orbit_eV_per_atom": -1.946, "band_gap_with_spin_orbit_eV": 1.67, "dimensions_of_bonding": 3, "is_polar": false, "nearest_neighbours_Å": {"Ti–Cl": 2.43, "Tl–Cl": 3.02, "Cs–Cl": 3.52}, "neighbours": {"Cs": "11 Cl at 3.52 to 4.23 Å [1 more Cl at 4.38 Å]", "Tl": "6 Cl (2 at 3.02 and 4 at 3.03 Å) [TlCl₆ octahedron, angles 84 to 96°]", "Ti": "6 Cl (4 at 2.43 and 2 at 2.45 Å) [TiCl₆ octahedron]", "Cl1": "1 Ti at 2.43 Å, 1 Tl at 3.03 Å (Ti–Cl–Tl 166°) and 4 Cs at 3.56 to 4.23 Å", "Cl2": "1 Ti at 2.45 Å, 1 Tl at 3.02 Å (Ti–Cl–Tl 163°) and 3 Cs (1 at 3.52, 1 at 3.74 and 1 at 3.76 Å)", "Cl3": "1 Ti at 2.43 Å, 1 Tl at 3.03 Å (Ti–Cl–Tl 164°) and 4 Cs at 3.59 to 4.14 Å"}, "lowest_mixture_of_other_formulas": [{"formula": "Cs3Ti2Cl9", "space_group": "Cmc2_1", "share_of_atoms": 0.7, "formation_energy_eV_per_atom": -2.166, "structure_is_from": "the Materials Project"}, {"formula": "TlCl", "space_group": "Pm-3m", "share_of_atoms": 0.2, "formation_energy_eV_per_atom": -1.158, "structure_is_from": "the Materials Project"}, {"formula": "CsCl", "space_group": "Pm-3m", "share_of_atoms": 0.1, "formation_energy_eV_per_atom": -2.285, "structure_is_from": "the Materials Project"}], "energy_above_that_mixture_meV_per_atom": 13}, "notes_on_the_results": {"notes": ["Another state ties with parallel spins, which are shown by convention.", "The crystal's relaxation began in space group Fm-3m with 10 atoms in the primitive cell, and didn't keep that symmetry.", "Through its 6 Cl, Tl shares corners with 6 Ti. Through its 6 Cl, Ti shares corners with 6 Tl. That count leaves out Cs.", "The magnetic order is undecided, since the lowest states are too close to rank with confidence. The spins lie 7.4 Å or more apart and hardly couple, so they would be paramagnetic at all but the lowest temperatures.", "The gap depends on the order: in r²SCAN+U+rVV10 and on the same k-points, another state, with opposed spins and no net moment, has a gap that is 0.09 eV wider.", "Occupations of the d shells' natural orbitals, out of 1 for each spin, with U = 1.4 eV on Ti: Ti, majority 0.99, 0.27, 0.24, 0.10 × 2 and minority 0.23, 0.22, 0.09 × 2, 0.07.", "The electrons with a U may settle in several states, and this is the lowest that a search found in this cell. The orbitals with a U have less symmetry than the starting structure, and the atoms were free to follow.", "The band gap is indirect, from the zone-boundary point k = (0, 0.5, 0.5) to the zone-boundary point k = (0, 0, 0.5). Both edges of the gap belong to the majority spin. The least direct gap within one spin lies at the zone-boundary point k = (0, 0, 0.5). Here k is in the reciprocal axes of the conventional cell."]}, "run_times": {"relaxation_and_ground_state": ["The learned potential PET-MAD, first guess at the structure, which DFT may not use (10 atoms): 10 s on 4 vCPUs (AMD EPYC).", "Our DFT code, r²SCAN+U+rVV10 single point (10 atoms, 3×3×3 k-mesh, spin-polarised): 33 s on 4 vCPUs (Intel Xeon).", "Our DFT code, r²SCAN+U+rVV10 search for the lowest filling of the orbitals, 3 runs (10 atoms, spin-polarised, light settings): from 25 s (12 k-points) to 6.6 min (2×2×2 k-mesh) on 4 vCPUs (Intel Xeon), summing to 11 min.", "Our DFT code, r²SCAN+U+rVV10 single point, 14 runs (10 atoms): from 11 s (3×3×3 k-mesh, spin-polarised) to 25 s (24 k-points, spin-polarised, light settings) on 4 vCPUs (Intel Xeon), summing to 4.6 min.", "Our DFT code, r²SCAN+U+rVV10 single point, 8 runs (spin-polarised, light settings): from 6 s to 15 s (both of those: 20 atoms, 12 k-points) on 16 vCPUs (Intel Xeon), summing to 79 s.", "Our DFT code, r²SCAN+U+rVV10 relaxation (10 atoms, 3×3×3 k-mesh, spin-polarised, 7 steps): 30 s on 4 vCPUs (Intel Xeon).", "Our DFT code, r²SCAN+U+rVV10 relaxation, 5 runs (spin-polarised): from 7 s (10 atoms, 3×3×3 k-mesh, 2 steps) to 65 s (10 atoms, 3×3×3 k-mesh, 16 steps) on 16 vCPUs (Intel Xeon), summing to 2.4 min.", "Our DFT code, r²SCAN+U+rVV10 single point with band energies, 3 runs (10 atoms, spin-polarised): from 8 s (3×3×3 k-mesh, bands at 14 k-points) to 37 s (144 k-points, bands at 155 k-points) on 16 vCPUs (Intel Xeon), summing to 77 s.", "Our DFT code, r²SCAN+U+rVV10+SOC single point with band energies (10 atoms, 3×3×3 k-mesh, bands at 14 k-points): 16 s on 16 vCPUs (Intel Xeon).", "Together these used 2.5 vCPU-hours."]}}